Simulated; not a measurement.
{"conductor": "RuSi (CsCl type)", "space_group": "Pm-3m (221)", "shape": "a free-standing (100) film with both faces ending in Si", "atoms_in_the_bare_cut's_repeat": "RuSi2", "nominal_thickness_nm_at_r²SCAN's_lattice": 0.44, "series": ["The (100) films of RuSi (CsCl type) with both faces ending in Si"], "about": "The ballistic conductance counts the channels that are open along the current, with the atoms at rest. It's the most that this perfect periodic structure could pass, with ideal contacts, and isn't a resistivity: a real line conducts far less once it's longer than a mean free path, and roughness can scatter its surface's states most.", "method": "Plane-wave PAW DFT in VASP, in r²SCAN, PBEsol, RPBE and PBEsol+SOC, at 450 eV, with the datasets Si and Ru_pv, about 15 Å of vacuum and no dipole correction. The structure is r²SCAN's, and in PBEsol and RPBE it's scaled evenly to that method's own bulk volume, without being relaxed again. PBEsol+SOC adds spin–orbit coupling to PBEsol's converged potential, without further self-consistency. The self-consistent run, which gives the work function, has a Gaussian smearing of 0.06 eV, and k-points that span 60 Å or more. In its fixed potential we took the bands and their slopes at 277 k-points in r²SCAN, on a mesh that is 2 times as fine near the Fermi level. Our own script then continued each level linearly across its cell of that mesh, found the chemical potential at 300 K, and averaged the number of open channels over the electrons' energies. The bulk's values are calculated likewise, along the same direction. The nominal thickness is that of a layer that holds the conductor's atoms at the bulk's mean volume for an atom. The excess energy is at 0 K, over as much of the bulk crystal as its atoms make, with the rest as diamond Si. That is a lower bound, as the conductor may form a richer compound before it can stand beside that element. 1 fΩ m² is 10⁻¹⁵ Ω m², and one quantum is 77.5 µS.", "structure_found_by": "It's a flat cut through the crystal. It keeps r²SCAN's bulk lattice along its plane, in the shortest repeat. PBEsol relaxed all its atoms, both as cut and from a shaken start with no symmetry. The shaken one ended no lower, to within 4 meV, so r²SCAN then relaxed the other. Longer repeats and other packings weren't searched, so it needn't be the lowest form, and a real film might reconstruct or break up. r²SCAN's relaxation has 0.1 eV of smearing, and k-points that span 40 Å or more. With those it also tried a start with parallel moments. No moment of 0.1 μB stayed that lowers the cell by 3 meV, so the final runs start with no spin.", "tests": "Our sums gave free electrons' exact conductance within 1% in one, two and three dimensions, but they can miscount at a node or a small gap, usually upwards, unless the mesh there is very fine. Several metals' bulk conductances are within about 1% of those that a second code, our DFT code, gave by another method, and CoSi's and CuAl2's within 3%. A finer mesh moved most tested bulks' by at most about 1%. In seven films, of Cu, Ru, Mo, NiAl, MoP, CoSi and NbAs, a cutoff of 600 eV, 5 Å more vacuum, denser k-points or a finer mesh for the bands moved r²SCAN's conductance by at most 1.1%, its excess energy by 0.4% and its work function by 0.03 eV (0.7%). ", "lab_check": "The conductance hasn't been checked against measurements. The work functions missed our check, on 24 clean faces of ten elements, in films of 1.5 nm or more, against Derry, Kern and Worth's recommended values (as arXiv:1902.07811 quotes them). On average r²SCAN's were 0.28 eV (5.9%) off, PBEsol's 0.20 eV (4.2%) and RPBE's 0.41 eV (8.7%), mostly too low, where our mark was 5%. Their changes between faces were 38 to 43% off, against a mark of 35%, though about 89% had the right sign.", "results": {"r²SCAN": {"ballistic_conductance_along": {"[010]": {"in_quanta_of_2e2_over_h_per_nm_of_width": 5.11, "per_area_of_the_cross_section_per_fOhm_m2": 0.906, "the_bulk's_per_fOhm_m2": 0.433, "over_the_bulk's": 2.09, "quanta_with_the_chemical_potential_shifted_by_eV": {"-0.2": 4.7, "-0.1": 4.83, "+0.1": 5.34, "+0.2": 5.7}, "conductivity_over_the_bulk's_if_all_states_had_one_lifetime": 1.27}, "[011]": {"in_quanta_of_2e2_over_h_per_nm_of_width": 4.95, "per_area_of_the_cross_section_per_fOhm_m2": 0.877, "the_bulk's_per_fOhm_m2": 0.431, "over_the_bulk's": 2.04, "quanta_with_the_chemical_potential_shifted_by_eV": {"-0.2": 4.37, "-0.1": 4.57, "+0.1": 5.3, "+0.2": 5.81}, "conductivity_over_the_bulk's_if_all_states_had_one_lifetime": 1.27}}, "density_of_states_at_the_chemical_potential_per_eV_and_atom_of_the_conductor": 0.377, "the_bulk's_density_of_states": 0.118, "work_function_eV": 5.18, "excess_energy_eV_per_atom": 0.729, "excess_energy_per_nominal_surface_J_m2": 2.06}, "PBEsol": {"lengths_scaled_by": 0.9982, "ballistic_conductance_along": {"[010]": {"in_quanta_of_2e2_over_h_per_nm_of_width": 5.19, "per_area_of_the_cross_section_per_fOhm_m2": 0.922, "the_bulk's_per_fOhm_m2": 0.455, "over_the_bulk's": 2.03, "quanta_with_the_chemical_potential_shifted_by_eV": {"-0.2": 4.78, "-0.1": 4.91, "+0.1": 5.46, "+0.2": 5.89}, "conductivity_over_the_bulk's_if_all_states_had_one_lifetime": 1.22}, "[011]": {"in_quanta_of_2e2_over_h_per_nm_of_width": 5.09, "per_area_of_the_cross_section_per_fOhm_m2": 0.903, "the_bulk's_per_fOhm_m2": 0.451, "over_the_bulk's": 2.0, "quanta_with_the_chemical_potential_shifted_by_eV": {"-0.2": 4.48, "-0.1": 4.68, "+0.1": 5.51, "+0.2": 6.1}, "conductivity_over_the_bulk's_if_all_states_had_one_lifetime": 1.22}}, "density_of_states_at_the_chemical_potential_per_eV_and_atom_of_the_conductor": 0.404, "the_bulk's_density_of_states": 0.129, "work_function_eV": 5.1, "excess_energy_eV_per_atom": 0.686, "excess_energy_per_nominal_surface_J_m2": 1.95}, "RPBE": {"lengths_scaled_by": 1.011, "ballistic_conductance_along": {"[010]": {"in_quanta_of_2e2_over_h_per_nm_of_width": 5.21, "per_area_of_the_cross_section_per_fOhm_m2": 0.914, "the_bulk's_per_fOhm_m2": 0.444, "over_the_bulk's": 2.06, "quanta_with_the_chemical_potential_shifted_by_eV": {"-0.2": 5.18, "-0.1": 5.03, "+0.1": 5.38, "+0.2": 5.27}, "conductivity_over_the_bulk's_if_all_states_had_one_lifetime": 1.24}, "[011]": {"in_quanta_of_2e2_over_h_per_nm_of_width": 5.24, "per_area_of_the_cross_section_per_fOhm_m2": 0.918, "the_bulk's_per_fOhm_m2": 0.441, "over_the_bulk's": 2.08, "quanta_with_the_chemical_potential_shifted_by_eV": {"-0.2": 4.86, "-0.1": 4.88, "+0.1": 5.61, "+0.2": 5.47}, "conductivity_over_the_bulk's_if_all_states_had_one_lifetime": 1.24}}, "density_of_states_at_the_chemical_potential_per_eV_and_atom_of_the_conductor": 0.441, "the_bulk's_density_of_states": 0.135, "work_function_eV": 5.03, "excess_energy_eV_per_atom": 0.608, "excess_energy_per_nominal_surface_J_m2": 1.68}, "PBEsol+SOC": {"lengths_scaled_by": 0.9982, "ballistic_conductance_along": {"[010]": {"in_quanta_of_2e2_over_h_per_nm_of_width": 5.12, "per_area_of_the_cross_section_per_fOhm_m2": 0.908, "the_bulk's_per_fOhm_m2": 0.439, "over_the_bulk's": 2.07, "quanta_with_the_chemical_potential_shifted_by_eV": {"-0.2": 4.69, "-0.1": 4.84, "+0.1": 5.38, "+0.2": 5.81}, "conductivity_over_the_bulk's_if_all_states_had_one_lifetime": 1.27}, "[011]": {"in_quanta_of_2e2_over_h_per_nm_of_width": 5.0, "per_area_of_the_cross_section_per_fOhm_m2": 0.887, "the_bulk's_per_fOhm_m2": 0.431, "over_the_bulk's": 2.06, "quanta_with_the_chemical_potential_shifted_by_eV": {"-0.2": 4.41, "-0.1": 4.61, "+0.1": 5.43, "+0.2": 6.02}, "conductivity_over_the_bulk's_if_all_states_had_one_lifetime": 1.27}}, "density_of_states_at_the_chemical_potential_per_eV_and_atom_of_the_conductor": 0.406, "the_bulk's_density_of_states": 0.129}}, "agreement_on_the_conductance_per_area": {"[010]": {"range_across_methods_as_percent_of_their_mean": 2, "it_is": "above the bulk's in every method"}, "[011]": {"range_across_methods_as_percent_of_their_mean": 5, "it_is": "above the bulk's in every method"}}, "inside_the_film": {"about": "In r²SCAN. The shares of the conductance along [010] weigh each state by its projections on the atoms' spheres, which favour d orbitals.", "layers": 3, "spacings_of_the_top_layers_in_the_bulk_and_here_A": [[1.458, 1.453], [1.458, 1.453]], "percent_of_the_conductance_by_layer_from_the_top": [["Si", 26.0], ["Ru", 48.0], ["Si", 26.0]]}, "structure_in_r²SCAN": {"repeat_A": [[2.9158, 0.0, 0.0], [0.0, 2.9158, 0.0]], "currents'_directions": {"[010]": [1.0, 0.0, 0.0], "[011]": [0.707, 0.707, 0.0]}, "atoms_A": [["Si", 1.458, 1.458, 7.497], ["Ru", 2.916, 2.916, 8.95], ["Si", 1.458, 1.458, 10.403]]}, "run_times": ["r²SCAN relaxation of a bulk crystal, in VASP, 4 runs (2 atoms): 12 to 34 s each on 16 vCPUs (AMD EPYC, Intel Xeon).", "r²SCAN bands of a bulk crystal, in VASP (2 atoms): 191 s on 16 vCPUs (AMD EPYC).", "PBEsol relaxation of a bulk crystal, in VASP, 4 runs (2 atoms): 5 to 14 s each on 16 vCPUs (Intel Xeon).", "PBEsol bands of a bulk crystal, in VASP (2 atoms): 105 s on 16 vCPUs (Intel Xeon).", "RPBE relaxation of a bulk crystal, in VASP, 4 runs (2 atoms): 9 to 12 s each on 16 vCPUs (AMD EPYC, Intel Xeon).", "RPBE bands of a bulk crystal, in VASP (2 atoms): 84 s on 16 vCPUs (Intel Xeon).", "PBEsol bands with spin–orbit coupling of a bulk crystal, in VASP (2 atoms): 659 s on 16 vCPUs (AMD EPYC).", "PBEsol relaxation of a film, in VASP, 2 runs (3 atoms): 10 to 46 s each on 16 vCPUs (AMD EPYC).", "r²SCAN relaxation of a film, in VASP (3 atoms): 48 s on 16 vCPUs (AMD EPYC).", "r²SCAN single point of a film, in VASP (3 atoms): 169 s on 16 vCPUs (AMD EPYC).", "r²SCAN bands of a film, in VASP (3 atoms): 211 s on 16 vCPUs (AMD EPYC).", "r²SCAN single point of a bulk crystal, in VASP, 2 runs (2 atoms): 27 to 73 s each on 16 vCPUs (AMD EPYC).", "PBEsol bands of a film, in VASP (3 atoms): 104 s on 16 vCPUs (Intel Xeon).", "PBEsol single point of a bulk crystal, in VASP, 2 runs (2 atoms): 9 to 26 s each on 16 vCPUs (AMD EPYC, Intel Xeon).", "RPBE bands of a film, in VASP (3 atoms): 102 s on 16 vCPUs (AMD EPYC).", "RPBE single point of a bulk crystal, in VASP, 2 runs (2 atoms): 9 to 21 s each on 16 vCPUs (AMD EPYC).", "PBEsol bands with spin–orbit coupling of a film, in VASP (3 atoms): 381 s on 16 vCPUs (AMD EPYC)."]}